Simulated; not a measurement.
{"step": "Co(PF3)4* → Co(PF3)3* + PF3*", "face": "CoSi₂(111)", "about": "Part of a network of reactions for the thermal atomic layer deposition of CoSi2 on itself. The slab was cut from the crystal at rev-vdW-DF2's lattice (a = 5.349 Å), and is 10.7 Å thick, with its lowest 50% of atoms held and Si outermost. In rev-vdW-DF2 it had the lowest surface energy of 18 endings of 9 low-index faces that aren't polar, each in its smallest cell, at chemical potentials midway between those of the film's equilibria with its two neighbouring solids. In rev-vdW-DF2's tests of this slab with Cl, CO and an adatom, a finer k-mesh than the energies' moved an energy of adsorption by up to 0.02 eV (1.6%), a wider cell (where the site was the same) by 0.01 eV (1.2%), and more held layers by 0.09 eV (7.5%), where the percentages are of those energies' mean size.", "method": "Plane-wave PAW DFT in our DFT code. rev-vdW-DF2 made the structures and vibrations, from starts that learned potentials proposed, and r²SCAN+rVV10, optB88-vdW and RPBE are single points on those structures. optB88-vdW is close kin to rev-vdW-DF2, so their agreement shows little, and RPBE has no dispersion, so it binds large fragments too weakly. A star marks what is adsorbed. Each fragment is alone in its cell on a clean face, where a film that grows is crowded and rough. Energies are electronic, with no zero-point energy unless they say so. The slab is Co48Si96, with its lowest 72 atoms held, in a cell of 1.49 nm² by 30 Å, with a dipole correction. Its k-mesh is 2×2 shifted for structures and 3×3 shifted for energies, which are extrapolated from a Gaussian smearing of 0.2 eV. Each energy had a search for lower electronic states. rev-vdW-DF2's also tested for a magnet, and the other methods have spin only where it found one. Wavenumbers are with the slab held still, so by the reduced mass the stretch of a bond to one of its atoms is too low, by up to about half where that atom is much the lighter. Reactants and products are each at their lowest found, and apart, from runs that aren't among those timed here. Atoms count as bonded within 1.22 times the sum of their covalent radii plus 0.1 Å, and hollows of different stacking aren't told apart.", "search": "The learned potential PET-MAD began 18 scans and 40 guesses with the bonds half made, and refined the lowest, which it also tried at 24 other places. Another learned potential climbed from 32 copies of the lowest tops. DFT tried 2 of the lowest paths, and a lower one may exist. Moves between sites and conformers are taken to be faster than the step. One calculator jumped between all these structures, which is the likely cause of any warning on its trajectory's energy.", "known_errors": ["Against 15 barriers of small molecules on Ru, Rh, Ir and NiAl, derived from measurements (three are those of functionals that match molecular beams, one of them RPBE), the mean absolute error was 0.41 eV (46% of the mean size) in rev-vdW-DF2, 0.50 (55%) in r²SCAN+rVV10, 0.35 (39%) in optB88-vdW and 0.16 (18%) in RPBE. On average rev-vdW-DF2 put the 7 from the gas 0.56 eV (77%) too low, the 5 splittings on the surface 0.29 eV (31%) too low and the 3 recombinations 0.28 eV (22%) too high. In rev-vdW-DF2, 29 differences between them of over 0.2 eV (0.87 on average) were 58% off, and 86% had the right sign. So rev-vdW-DF2 missed our pass mark (0.2 eV and 25%, with differences under 50% off and 85% right in sign). RPBE met it. Trends between faces are barely tested. No measured case had a halogen, a precursor or a large ligand, or was on Mo or a silicide.", "In all 26 whole reactions that were checked against tabulated enthalpies (of metal halides, carbonyls and RuO₄), all four methods put the way from the gaseous precursor to the film too far uphill, by a mean 1.6 to 1.9 eV a molecule (47% to 57% of the mean size). Their spread doesn't show this error, and how it's shared among the steps is unknown.", "A random 162 steps were searched again on PET-MAD alone, about three times as hard and from another seed. In rev-vdW-DF2 its top was over 0.1 eV lower (about 14% of a typical barrier) in 24, and that much higher in 11. Only 10 of the lower ones were converged saddles that lead to the products, and those were at most 0.5 eV lower.", "As a test of the program alone, VASP made r²SCAN+rVV10 single points on the same structures for 1099 steps of smaller fragments without spin. Its barriers differed from our DFT code's by a mean 0.004 eV (0.6% of their mean size), and by at most 0.03."], "outcome": "The top is a saddle that was converged on DFT's forces, with a negative curvature along its mode. DFT relaxations from its two sides gave the structures before and after it. Those could stop at 0.05 eV/Å, so either may be a shelf and no true minimum. The saddle's mode hardly changes the reacting Co–P distance, so it's mainly another motion, such as a turn, a slide or an approach to the slab.", "top_above_the_reactants_eV": {"rev-vdW-DF2": 0.46, "r²SCAN+rVV10": 0.08, "optB88-vdW": 0.58, "RPBE": 1.01, "range": "0.93 eV, 175% of their mean size (0.50 eV without RPBE)"}, "reaction_energy_eV": {"rev-vdW-DF2": -1.87, "r²SCAN+rVV10": -2.23, "optB88-vdW": -1.66, "RPBE": -1.42, "range": "0.81 eV, 45% of their mean size (0.57 eV without RPBE)", "signs": "agree"}, "rates": {"about": "By transition-state theory, at kT/h over the highest in free energy of the top and the two sides, with no tunnelling, diffusion or count of equivalent paths. Where two fragments meet, a constant is per site, and is to be multiplied by both coverages. The adsorbate's atoms vibrate harmonically on a rigid slab, with imaginary modes and those under 50 cm⁻¹ raised to that, which understates the entropy of what is loosely bound.", "°C": [200, 300, 400], "forward": {"rev-vdW-DF2_zero_point_change_to_the_top_eV": -0.01, "rev-vdW-DF2_prefactor_over_the_top_at_300_°C_per_s": "1.3e+12", "log10_rate_constant_per_s": {"rev-vdW-DF2": [7.3, 8.2, 8.8], "r²SCAN+rVV10": [11.4, 11.5, 11.6], "optB88-vdW": [6.0, 7.1, 7.9], "RPBE": [1.5, 3.4, 4.7], "range": [9.9, 8.1, 6.9], "range_without_RPBE": [5.4, 4.4, 3.7]}}, "backward": {"rev-vdW-DF2_zero_point_change_to_the_top_eV": 0.0, "rev-vdW-DF2_prefactor_over_the_top_at_300_°C_per_s": "9.4e+11", "log10_rate_constant_per_s": {"rev-vdW-DF2": [-12.9, -8.6, -5.5], "r²SCAN+rVV10": [-12.7, -8.4, -5.4], "optB88-vdW": [-12.0, -7.8, -4.9], "RPBE": [-14.0, -9.4, -6.3], "range": [2.0, 1.6, 1.4], "range_without_RPBE": [0.9, 0.8, 0.6]}}}, "in_rev-vdW-DF2": {"apart": {"Co(PF3)4*": "Co to 1 Si", "Co(PF3)3*": "Co to 1 Co and 3 Si", "PF3*": "P to 1 Co"}, "along_the_path": {"before": {"eV_against_the_top_on_the_structures_mesh": -0.22, "parting_Co1–P11_Å": 2.1, "bonded": "Co to 1 Si"}, "top": {"eV_against_the_top_on_the_structures_mesh": 0.0, "parting_Co1–P11_Å": 2.19, "bonded": "Co to 1 Si"}, "after": {"eV_against_the_top_on_the_structures_mesh": -1.36, "parting_Co1–P11_Å": 5.11, "bonded": "Co to 1 Co and 2 Si"}}, "at_the_top": {"bonds_to_the_slab_Å": {"Co1–Si(s)": [2.59]}, "own_bonds_Å": {"Co1–P3": 2.12, "F2–P3": 1.57, "P3–F4": 1.57, "P3–F5": 1.58, "Co1–P7": 2.12, "F6–P7": 1.58, "P7–F8": 1.57, "P7–F9": 1.57, "Co1–P11": 2.19, "F10–P11": 1.59, "P11–F12": 1.58, "P11–F13": 1.57, "Co1–P15": 2.16, "F14–P15": 1.57, "P15–F16": 1.57, "P15–F17": 1.58}, "bader_charge_e": 0.01, "bader_charges_e": {"Co1": 0.1, "F2": -0.8, "P3": 2.39, "F4": -0.8, "F5": -0.78, "F6": -0.78, "P7": 2.38, "F8": -0.8, "F9": -0.8, "F10": -0.79, "P11": 2.33, "F12": -0.79, "F13": -0.81, "F14": -0.79, "P15": 2.34, "F16": -0.8, "F17": -0.78}, "work_function_eV": {"clean": 5.15, "with_it": 4.94}, "largest_move_of_a_slab_atom_Å": 0.18, "wavenumbers_cm-1": "52i 22 23 26 55 60 64 70 73 79 83 106 118 130 135 155 159 164 178 183 192 199 203 219 291 304 308 314 333 341 361 366 376 382 388 470 475 477 498 770 790 795 799 815 822 826 841 852 855 857 872", "structure_Å": "Co1 0.00 0.00 2.42; F2 -2.32 2.22 2.99; P3 -0.79 1.86 3.05; F4 -0.20 3.25 2.61; F5 -0.61 2.07 4.61; F6 -2.06 -0.69 4.66; P7 -1.83 -0.83 3.10; F8 -3.23 -0.26 2.66; F9 -2.14 -2.36 2.98; F10 0.59 -2.10 4.51; P11 0.88 -1.94 2.95; F12 2.42 -2.24 3.05; F13 0.34 -3.36 2.56; F14 2.22 2.30 3.15; P15 1.91 0.76 3.09; F16 3.29 0.25 2.55; F17 2.18 0.47 4.62; Si(s) -1.20 0.13 0.13"}}, "notes": ["Whatever has over nine atoms other than H is in a wider cell than the rest. Each energy is taken against its own cell's clean slab."], "doubts": ["Some of these results are doubtful; see the notes after them."], "notes_on_the_results": {"doubts": ["Co(PF3)4* moves an atom of the slab by 0.82 Å, so it doesn't simply lie on the face as that was cut."]}, "run_times": ["a search for a fragment's poses with the learned potential PET-MAD (161 atoms): 1,780 s on 16 vCPUs (AMD EPYC).", "a search for a step's saddles with the learned potential PET-MAD (161 atoms): 4,860 s on 16 vCPUs (AMD EPYC).", "rev-vdW-DF2 search for a saddle and its ends in our DFT code, with the learned potential PET-MAD choosing the steps (161 atoms): 7,980 s on 16 vCPUs (AMD EPYC).", "rev-vdW-DF2 relaxation of a slab in our DFT code (144 atoms): 66 s on 16 vCPUs (AMD EPYC).", "rev-vdW-DF2 single point on a slab in our DFT code, with a search for lower electronic states, 3 runs (144 to 161 atoms): 41 to 1,801 s each on 16 vCPUs (AMD EPYC, Intel Xeon).", "r²SCAN+rVV10 single point on a slab in our DFT code, with a search for lower electronic states, 2 runs (144 to 161 atoms): 256 to 324 s each on 16 vCPUs (AMD EPYC).", "optB88-vdW single point on a slab in our DFT code, with a search for lower electronic states, 2 runs (144 to 161 atoms): 76 to 584 s each on 16 vCPUs (AMD EPYC, Intel Xeon).", "RPBE single point on a slab in our DFT code, with a search for lower electronic states, 2 runs (144 to 161 atoms): 65 to 117 s each on 16 vCPUs (AMD EPYC, Intel Xeon).", "searches for saddles and their ends with a learned potential, and not DFT (161 atoms): 41 s on one shared H100.", "rev-vdW-DF2 force constants of an adsorbate by finite differences in our DFT code, 3 runs (161 atoms): 697 to 1,208 s each on 16 vCPUs (AMD EPYC)."]}